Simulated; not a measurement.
{"fragment": "CH2", "formula": "CH2", "face": "tetragonal MoSi₂(112)", "about": "Part of a network of reactions for the thermal atomic layer deposition of MoSi2 on itself. The slab was cut from the crystal at rev-vdW-DF2's lattice (a = 3.215, c = 7.867 Å), and is 8.3 Å thick, with its lowest 57% of atoms held and Si outermost. In rev-vdW-DF2 it had the lowest surface energy of 19 endings of 9 low-index faces that aren't polar, each in its smallest cell, at chemical potentials midway between those of the film's equilibria with its two neighbouring solids. In rev-vdW-DF2's tests of this slab with Cl, CO and an adatom, a finer k-mesh than the energies' moved an energy of adsorption by up to 0.02 eV (1.8%), a wider cell (where the site was the same) by 0.03 eV (2.3%), and more held layers by 0.09 eV (7.4%), where the percentages are of those energies' mean size. Its outer atoms shift off their symmetric places, in patterns that lie within 0.02 eV a cell of one another. The film is taken to be this form of the crystal, though it may grow in another, or be amorphous.", "method": "Plane-wave PAW DFT. rev-vdW-DF2 made the structures and vibrations, from starts that learned potentials proposed, and r²SCAN+rVV10, optB88-vdW and RPBE are single points on those structures. optB88-vdW is close kin to rev-vdW-DF2, so their agreement shows little, and RPBE has no dispersion, so it binds large fragments too weakly. A star marks what is adsorbed. Each fragment is alone in its cell on a clean face, where a film that grows is crowded and rough. Energies are electronic, with no zero-point energy unless they say so. The slab is Mo24Si60, with its lowest 48 atoms held, in a cell of 1.24 nm² by 22.5 Å, with a dipole correction. Its k-mesh is 2×2 shifted for structures and 3×3 for energies, which are extrapolated from a Gaussian smearing of 0.2 eV. Each energy had a search for lower electronic states. rev-vdW-DF2's also tested for a magnet, and the other methods have spin only where it found one. Free molecules and solids were relaxed in rev-vdW-DF2 too, in cells and meshes of their own, and each method has one cutoff for them and the slab. Atoms count as bonded within 1.22 times the sum of their covalent radii plus 0.1 Å, and hollows of different stacking aren't told apart. Wavenumbers are with the slab held still, so by the reduced mass the stretch of a bond to one of its atoms is too low, by up to about half where that atom is much the lighter.", "search": "The learned potential PET-MAD relaxed 32 starts, which were made by docking it at random sites. It then tried 16 changes to the lowest. Another learned potential relaxed 96 more starts. DFT relaxed 2 of the proposed structures.", "known_errors": ["Against 9 binding energies of H, O and small molecules on Ru, Rh and Ir, derived from measurements, the mean absolute error was 0.33 eV (29% of the mean size) in rev-vdW-DF2, 0.49 (43%) in r²SCAN+rVV10, 0.33 (29%) in optB88-vdW and 0.29 (25%) in RPBE. In rev-vdW-DF2, all of them were too strong. RPBE's error is mostly that of NH₃ and two alkanes, which it binds too weakly or not at all. In rev-vdW-DF2, 7 differences between them of over 0.2 eV (0.61 on average) were 25% off, and 100% had the right sign. So rev-vdW-DF2 missed our pass mark (0.2 eV and 25%, with differences under 50% off and 85% right in sign). Trends between faces are barely tested. No measured case had a halogen, a precursor or a large ligand, or was on Mo or a compound.", "A random 75 early fragments were searched again, about three times as hard and from another seed. In rev-vdW-DF2 that found a state over 0.1 eV lower (3% of a mean formation energy) in 6 of them, by at most 0.8 eV. The larger ones among them had had about 50 to 65 starts on PET-MAD, where later ones have 112."], "formation_energy_eV": {"reaction": "CH4(g) → CH2* + H2(g)", "rev-vdW-DF2": 0.59, "r²SCAN+rVV10": 0.59, "optB88-vdW": 0.58, "RPBE": 0.97, "range": "0.39 eV, 57% of their mean size (0.01 eV without RPBE)", "signs": "agree"}, "in_rev-vdW-DF2": {"bonded": "C to 2 Si", "bonds_to_the_slab_Å": {"C1–Si(s)": [1.9, 1.94]}, "own_bonds_Å": {"C1–H2": 1.1, "C1–H3": 1.1}, "bader_charge_e": -1.21, "bader_charges_e": {"C1": -1.29, "H2": 0.05, "H3": 0.03}, "work_function_eV": {"clean": 4.58, "with_it": 4.43}, "largest_move_of_a_slab_atom_Å": 0.53, "wavenumbers_cm-1": "183 437 553 679 815 901 1329 2932 3010", "poses_and_their_eV_above_it_on_the_structures_mesh": [["C to 2 Si", 0.0], ["C to 1 Mo and 1 Si", 0.09]], "structure_Å": "C1 0.00 0.00 1.12; H2 -0.41 -0.73 1.83; H3 0.19 0.97 1.60; Si(s) -1.23 -0.06 -0.39; Si(s) 1.40 -0.71 0.05"}, "run_times": ["a search for a fragment's poses with the learned potential PET-MAD (87 atoms): 130 s on 16 vCPUs (AMD EPYC).", "relaxations with a learned potential, and not DFT (87 atoms): 13 s on one shared H100.", "rev-vdW-DF2 relaxation of a slab, 3 runs (84 to 87 atoms): 23 to 101 s each on 16 vCPUs (AMD EPYC).", "rev-vdW-DF2 single point on a slab, with a search for lower electronic states, 4 runs (84 to 87 atoms): 14 to 261 s each on 16 vCPUs (AMD EPYC).", "r²SCAN+rVV10 single point on a slab, with a search for lower electronic states, 2 runs (84 to 87 atoms): 67 to 152 s each on 16 vCPUs (AMD EPYC).", "optB88-vdW single point on a slab, with a search for lower electronic states, 2 runs (84 to 87 atoms): 36 to 48 s each on 16 vCPUs (AMD EPYC).", "RPBE single point on a slab, with a search for lower electronic states, 2 runs (84 to 87 atoms): 15 to 47 s each on 16 vCPUs (AMD EPYC).", "rev-vdW-DF2 force constants of an adsorbate by finite differences in the DFT code (87 atoms): 252 s on 16 vCPUs (AMD EPYC)."]}